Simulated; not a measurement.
{"formula": "BeP2", "space_group": "P4_12_12", "property": "Raman spectrum", "method": {"name": "harmonic modes at Γ, from force constants, Born charges and Raman tensors by perturbation theory in r²SCAN, with Placzek's formula for a powder's areas at 532 nm and 300 K, off resonance", "program": "The DFT code, with our own scripts for the modes, their symmetries and their areas", "known_error": "In our tests on 40 insulators, half of 110 measured Raman lines were met within 1.4%, and nine in ten within 7%; the line of largest area was the one that is measured strongest in 8 of 10 crystals (whose spectra we took from memory), and no efficiency was set against a measured one."}, "notes": ["Strongest means of largest area. Widths aren't calculated, and a narrow line may stand taller.", "Only a few kinds of bond are examined in naming a mode's motion, so it may also stretch others.", "Polar modes are given at their transverse frequencies, with only the Raman area that is scattered within about 15 cm⁻¹ of those. Their longitudinal and oblique waves scatter at other frequencies, and are left out of the lines, the total and the shares.", "Stability away from Γ wasn't calculated.", "The remaining notes are on the crystal's structure and ground state.", "The gap in r²SCAN is typically 20 to 30% too narrow, by our tests."], "caution": "Some of these results are doubtful; see the notes after them.", "values": {"lines_allowed_by_symmetry": 44, "strongest_line_cm-1": 424, "strongest_line_percent_of_area": 32, "strongest_line_efficiency_1e-9_per_cm_per_sr": 1700, "total_efficiency_1e-9_per_cm_per_sr": 5300, "lines": [{"frequency_cm-1": 91, "symmetry": "B1", "area_percent_of_strongest": "<1", "kinetic_energy_and_motion": "P 90%"}, {"frequency_cm-1": 100, "symmetry": "A1", "area_percent_of_strongest": 6, "kinetic_energy_and_motion": "P 89%"}, {"frequency_cm-1": 100, "symmetry": "B2", "area_percent_of_strongest": 1, "kinetic_energy_and_motion": "P 88%"}, {"frequency_cm-1": 137, "symmetry": "E", "area_percent_of_strongest": 10, "kinetic_energy_and_motion": "P 94%"}, {"frequency_cm-1": 151, "symmetry": "E", "area_percent_of_strongest": "<1", "kinetic_energy_and_motion": "P 91%"}, {"frequency_cm-1": 188, "symmetry": "A1", "area_percent_of_strongest": "<1", "kinetic_energy_and_motion": "P 94%"}, {"frequency_cm-1": 215, "symmetry": "E", "area_percent_of_strongest": 3, "kinetic_energy_and_motion": "P 89%"}, {"frequency_cm-1": 216, "symmetry": "B2", "area_percent_of_strongest": 34, "kinetic_energy_and_motion": "P 92%"}, {"frequency_cm-1": 233, "symmetry": "A1", "area_percent_of_strongest": 8, "kinetic_energy_and_motion": "P 81%, Be 19%"}, {"frequency_cm-1": 235, "symmetry": "B2", "area_percent_of_strongest": 17, "kinetic_energy_and_motion": "P 89%"}, {"frequency_cm-1": 240, "symmetry": "E", "area_percent_of_strongest": 1, "kinetic_energy_and_motion": "P 86%"}, {"frequency_cm-1": 251, "symmetry": "B1", "area_percent_of_strongest": "<1", "kinetic_energy_and_motion": "P 94%"}, {"frequency_cm-1": 265, "symmetry": "E", "area_percent_of_strongest": "<1", "kinetic_energy_and_motion": "P 84%, Be 16%"}, {"frequency_cm-1": 266, "symmetry": "E", "area_percent_of_strongest": 9, "kinetic_energy_and_motion": "P 84%, Be 16%"}, {"frequency_cm-1": 270, "symmetry": "A1", "area_percent_of_strongest": 28, "kinetic_energy_and_motion": "P 84%, Be 16%"}, {"frequency_cm-1": 282, "symmetry": "B2", "area_percent_of_strongest": 4, "kinetic_energy_and_motion": "P 79%, Be 21%"}, {"frequency_cm-1": 284, "symmetry": "B1", "area_percent_of_strongest": 5, "kinetic_energy_and_motion": "P 88%"}, {"frequency_cm-1": 315, "symmetry": "B1", "area_percent_of_strongest": 1, "kinetic_energy_and_motion": "P 92%"}, {"frequency_cm-1": 349, "symmetry": "E", "area_percent_of_strongest": 1, "kinetic_energy_and_motion": "P 96%"}, {"frequency_cm-1": 414, "symmetry": "B1", "area_percent_of_strongest": 4, "kinetic_energy_and_motion": "P 93%; stretches P–P"}, {"frequency_cm-1": 421, "symmetry": "E", "area_percent_of_strongest": "<1", "kinetic_energy_and_motion": "P 96%; stretches P–P"}, {"frequency_cm-1": 424, "symmetry": "A1", "area_percent_of_strongest": 100, "kinetic_energy_and_motion": "P 96%; stretches P–P"}, {"frequency_cm-1": 444, "symmetry": "B2", "area_percent_of_strongest": 13, "kinetic_energy_and_motion": "P 91%; stretches P–P"}, {"frequency_cm-1": 453, "symmetry": "E", "area_percent_of_strongest": 2, "kinetic_energy_and_motion": "P 95%; stretches P–P"}, {"frequency_cm-1": 463, "symmetry": "B2", "area_percent_of_strongest": "<1", "kinetic_energy_and_motion": "P 94%; stretches P–P"}, {"frequency_cm-1": 470, "symmetry": "B1", "area_percent_of_strongest": 2, "kinetic_energy_and_motion": "P 99%; stretches P–P"}, {"frequency_cm-1": 471, "symmetry": "E", "area_percent_of_strongest": "<1", "kinetic_energy_and_motion": "P 96%; stretches P–P"}, {"frequency_cm-1": 476, "symmetry": "E", "area_percent_of_strongest": 2, "kinetic_energy_and_motion": "P 98%; stretches P–P"}, {"frequency_cm-1": 478, "symmetry": "A1", "area_percent_of_strongest": 13, "kinetic_energy_and_motion": "P 99%; stretches P–P"}, {"frequency_cm-1": 525, "symmetry": "B1", "area_percent_of_strongest": "<1", "kinetic_energy_and_motion": "Be 86%; stretches Be–P"}, {"frequency_cm-1": 532, "symmetry": "E", "area_percent_of_strongest": 1, "kinetic_energy_and_motion": "Be 84%, P 16%; stretches Be–P"}, {"frequency_cm-1": 544, "symmetry": "A1", "area_percent_of_strongest": 2, "kinetic_energy_and_motion": "Be 81%, P 19%; stretches Be–P"}, {"frequency_cm-1": 558, "symmetry": "B2", "area_percent_of_strongest": 11, "kinetic_energy_and_motion": "Be 83%, P 17%; stretches Be–P"}, {"frequency_cm-1": 559, "symmetry": "E", "area_percent_of_strongest": 3, "kinetic_energy_and_motion": "Be 80%, P 20%; stretches Be–P"}, {"frequency_cm-1": 567, "symmetry": "B1", "area_percent_of_strongest": "<1", "kinetic_energy_and_motion": "Be 83%, P 17%; stretches Be–P"}, {"frequency_cm-1": 569, "symmetry": "E", "area_percent_of_strongest": "<1", "kinetic_energy_and_motion": "Be 84%, P 16%; stretches Be–P"}, {"frequency_cm-1": 575, "symmetry": "E", "area_percent_of_strongest": 5, "kinetic_energy_and_motion": "Be 85%; stretches Be–P"}, {"frequency_cm-1": 576, "symmetry": "A1", "area_percent_of_strongest": 9, "kinetic_energy_and_motion": "Be 81%, P 19%; stretches Be–P"}, {"frequency_cm-1": 580, "symmetry": "B2", "area_percent_of_strongest": "<1", "kinetic_energy_and_motion": "Be 77%, P 23%; stretches Be–P"}, {"frequency_cm-1": 611, "symmetry": "A1", "area_percent_of_strongest": 1, "kinetic_energy_and_motion": "Be 82%, P 18%; stretches Be–P"}, {"frequency_cm-1": 617, "symmetry": "E", "area_percent_of_strongest": 4, "kinetic_energy_and_motion": "Be 78%, P 22%; stretches Be–P"}, {"frequency_cm-1": 621, "symmetry": "B1", "area_percent_of_strongest": "<1", "kinetic_energy_and_motion": "Be 86%; stretches Be–P"}, {"frequency_cm-1": 626, "symmetry": "B2", "area_percent_of_strongest": "<1", "kinetic_energy_and_motion": "Be 74%, P 26%; stretches Be–P"}, {"frequency_cm-1": 627, "symmetry": "E", "area_percent_of_strongest": 6, "kinetic_energy_and_motion": "Be 84%, P 16%; stretches Be–P"}], "optical_modes_by_where_symmetry_allows_them": {"Raman": "9A1 + 9B1 + 9B2", "infrared": "8A2", "Raman and infrared": "17E"}, "mean_electronic_permittivity": 8.46}, "structure": {"cell": {"a": 4.798, "c": 17.114}, "sites": [["Be", "8b", 0.1467, 0.343, 0.303], ["P", "8b", 0.0083, 0.9827, 0.6257], ["P", "8b", 0.1696, 0.6798, 0.0525]], "relaxed_in": "r²SCAN", "starting_structure": "a guess, made by putting other elements into another crystal's structure, and relaxing or resizing it with learned potentials"}, "ground_state": {"method": "r²SCAN", "program": "dft", "energy_above_hull_meV_per_atom": 22, "magnetic_order": "none"}, "notes_on_the_results": {"notes": ["In the vibration at 424 cm⁻¹, with the largest move of an atom taken as 0.1 Å, the first-order changes of length include +0.01 to +0.10 Å for Be–P (2.16 to 2.22 Å long, and changing most at 2.22) and −0.15 to −0.07 Å for P–P (2.18 to 2.22 Å long, and changing most at 2.22).", "For the three strongest lines, the sites with at least 15% of the kinetic energy are: P2 (51%) and P1 (45%) in the A1 line at 424 cm⁻¹; P2 (58%) and P1 (34%) in the B2 line at 216 cm⁻¹; P2 (56%), P1 (28%) and Be (16%) in the A1 line at 270 cm⁻¹. An element's sites are numbered in the structure's order.", "With a least direct gap of only 1.66 eV in r²SCAN, the Raman strengths are rough, and in our test a gap of 1.2 eV gave ZnO the wrong strongest line. They grow fast as a gap narrows, so any error in the gap shows in them, and a laser of 2.33 eV that is near the real gap, or above it, gives other strengths, by resonance.", "The remaining notes are on the crystal's structure and ground state.", "The crystal lies 22 meV per atom above another structure of this formula, one from the Materials Project in space group C2/c."]}, "run_times": {"this_property": ["r²SCAN DFPT Γ-point phonons, permittivity and Born charges with their ground state (24 atoms, 36 k-points, further k-points of its own for the field's response): 62 s on 16 vCPUs (AMD EPYC).", "r²SCAN DFPT Raman tensors and χ⁽²⁾ with their ground state (24 atoms, 50 k-points, 192-point k-mesh for the density and further k-points of its own for the field's response): 3.0 min on 16 vCPUs (AMD EPYC).", "Together these used 65 vCPU-minutes."]}}